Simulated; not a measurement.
{"fragment": "SiHCl2", "formula": "SiHCl2", "covered_by": "CH3O*, 12 in the cell, or 7.8 a nm²", "face": "NbSi₂(10-12)", "about": "Part of a network of reactions for the thermal atomic layer deposition of NbSi2 on itself. The slab was cut from the crystal at rev-vdW-DF2's lattice (a = 4.810, c = 6.607 Å), and is 7.6 Å thick, with its lowest 52% of atoms held and Si outermost. In rev-vdW-DF2 it had the lowest surface energy, by only 1 to 3%, of 24 endings of 6 low-index faces that aren't polar, each in its smallest cell, at chemical potentials midway between those of the film's equilibria with its two neighbouring solids. In rev-vdW-DF2's tests of this slab with Cl, CO and an adatom, a finer k-mesh than the energies' moved an energy of adsorption by up to 0.006 eV (0.5%), a wider cell (where the site was the same) by 0.01 eV (1.0%), and more held layers by 0.03 eV (2.5%), where the percentages are of those energies' mean size.", "method": "Plane-wave PAW DFT in our DFT code. rev-vdW-DF2 made the structures and vibrations, from starts that learned potentials proposed, and r²SCAN+rVV10, optB88-vdW and RPBE are single points on those structures. optB88-vdW is close kin to rev-vdW-DF2, so their agreement shows little. RPBE has no dispersion, so it binds large fragments too weakly, to the slab and to each other. A star marks what is adsorbed. Energies are electronic, with no zero-point energy unless they say so. PET-MAD ran with D3 dispersion. The slab is Nb27Si60, with its lowest 45 atoms held, in a cell of 1.53 nm² by 25 Å, with a dipole correction. Its k-mesh is 2×2 shifted for structures and 3×3 shifted for energies, which are extrapolated from a Gaussian smearing of 0.2 eV. Each energy had a search for lower electronic states. rev-vdW-DF2's also tested for a magnet, and the other methods have spin only where it found one. In a bond or a structure the slab's atoms are marked (s) and the layer's (l), and z is from the slab's highest atom under the layer alone. Atoms count as bonded within 1.22 times the sum of their covalent radii plus 0.1 Å, and hollows of different stacking aren't told apart. Wavenumbers are with the slab held still, so by the reduced mass the stretch of a bond to one of its atoms is too low, by up to about half where that atom is much the lighter. The layer is held still too, so the stretch of a heavy atom's bond to one of its light atoms can be several times too low. The layer's copies are spectators, and whatever the equation names is added to them. Every structure has that same count, which stay whole on the slab but are arranged anew, and its energy is taken against the layer alone, as its own search arranged it, which needn't be the lowest way. What is added can squeeze the spectators into the rest of a small cell, which can cost more than on a wide face at this coverage. Only a metal atom that is added, bare or in a complex, may bond to spectators, and not if one of its ligands is their like. Any other bond to one counts as another species, and so as another step. Whether such a layer would form, or last at a process's temperature, isn't tested here.", "the_layer_alone_in_rev-vdW-DF2": {"copies_by_their_bonds": {"O to 1 Nb and 1 Si": 9, "O to 1 Si": 3}, "it_rebuilds_the_face": "It moves atoms of the slab by up to about 1.1 Å."}, "known_errors": ["Against 9 binding energies of H, O and small molecules on Ru, Rh and Ir, derived from measurements, the mean absolute error was 0.33 eV (29% of the mean size) in rev-vdW-DF2, 0.49 (43%) in r²SCAN+rVV10, 0.33 (29%) in optB88-vdW and 0.29 (25%) in RPBE. In rev-vdW-DF2, all of them were too strong. RPBE's error is mostly that of NH₃ and two alkanes, which it binds too weakly or not at all. In rev-vdW-DF2, 7 differences between them of over 0.2 eV (0.61 on average) were 25% off, and 100% had the right sign. So rev-vdW-DF2 missed our pass mark (0.2 eV and 25%, with differences under 50% off and 85% right in sign). Trends between faces are barely tested. No measured case had a halogen, a precursor or a large ligand, or was on Mo or a compound.", "That check is of clean faces. Among spectators only two values were checked, water's binding among O on Ru and CO's barrier to burning among O on Rh (with 0.44 of a layer, against the measured 0.5), and the mean absolute error was 0.18 eV (20% of the mean size) in rev-vdW-DF2, 0.33 (37%) in r²SCAN+rVV10, 0.18 (21%) in optB88-vdW and 0.27 (30%) in RPBE. These are too few for a pass.", "A lower arrangement may exist. A fragment that is no step's reactant has seldom had such a start.", "Of 161 random states and tops on covered faces, a search twice as long from another seed found one lower by over 0.1 eV for 29 (18%), by 1.12 eV at most, and only a higher one for 25. It found one for 1 of the 2 that had none.", "In 14 random cases with no spin in the narrower cells, VASP's r²SCAN+rVV10 gave the saddles' heights over their two ends within 0.008 eV of this program's on average (1.0% of their mean size), and 0.04 eV at worst."], "search": "The learned potential PET-MAD relaxed 118 starts, and then 64 changes to the lowest. Some were set aside, as it broke up (16 starts); a spectator rose out of contact with the slab (4 starts); it bonded to a spectator (3 starts). Another learned potential relaxed the lowest again. DFT relaxed 5 of the proposed structures.", "reaction": "2 HCl(g) + SiH4(g) → SiHCl2* + 2.5 H2(g)", "its_energy_eV": {"covered": {"rev-vdW-DF2": -1.02, "r²SCAN+rVV10": -1.07, "optB88-vdW": -1.14, "RPBE": 0.79, "range": "1.93 eV, 192% of their mean size (0.12 eV without RPBE)", "signs": "differ, but only by RPBE's"}, "clean": {"rev-vdW-DF2": -2.49, "r²SCAN+rVV10": -2.58, "optB88-vdW": -2.51, "RPBE": -1.56}}, "rise_from_the_clean_face_eV": {"rev-vdW-DF2": 1.47, "r²SCAN+rVV10": 1.5, "optB88-vdW": 1.37, "RPBE": 2.35, "range": "0.98 eV, 59% of their mean size (0.13 eV without RPBE)", "signs": "agree"}, "in_rev-vdW-DF2": {"bonded": "Si to 1 Nb and 1 Si", "bonded_on_the_clean_face": "Si to 1 Nb and 1 Si; H to 1 Nb", "bonds_to_the_slab_Å": {"Si2–Nb(s)": [2.63], "Si2–Si(s)": [2.8]}, "own_bonds_Å": {"Cl1–Si2": 2.21, "Si2–H3": 1.49, "Si2–Cl4": 2.15}, "bader_charge_e": -0.63, "bader_charges_e": {"Cl1": -0.74, "Si2": 1.5, "H3": -0.64, "Cl4": -0.75}, "work_function_eV": {"the_layer_alone": 2.75, "with_it": 3.28}, "wavenumbers_cm-1": "81 102 104 130 138 208 249 365 423 742 853 2153", "to_the_nearest_spectators_Å": ["H3–H(l) 1.93", "Cl1–H(l) 2.35", "Cl1–H(l) 2.55"], "structure_Å": "Cl1 0.00 0.00 2.69; Si2 -1.11 0.72 0.92; H3 -2.38 0.12 1.45; Cl4 -1.50 2.68 1.72; Nb(s) -0.42 0.52 -1.61; Si(s) -2.79 -0.50 -0.97; H(l) -3.76 -1.07 2.07; H(l) 2.31 -0.24 2.36; H(l) 1.36 2.00 1.89"}, "notes_on_the_results": {"doubts": ["SiHCl2*, with the layer, moves an atom of the slab by about 1.11 Å, so it doesn't simply lie on the face as that was cut."]}, "run_times": ["a search for a fragment's layers with the learned potential PET-MAD (197 atoms): 9,747 s on 16 vCPUs (AMD EPYC).", "anneals by molecular dynamics, and relaxations with a learned potential, and not DFT (147 atoms): 68 s on one shared H100.", "relaxations with a learned potential, and not DFT, 2 runs (147 to 151 atoms): 2 s each on one shared H100.", "rev-vdW-DF2 relaxation of a slab in our DFT code, 9 runs (147 to 151 atoms): 137 to 1,031 s each on 16 vCPUs (AMD EPYC, Intel Xeon).", "rev-vdW-DF2 single point on a slab in our DFT code, with a search for lower electronic states, 3 runs (147 to 151 atoms): 52 to 919 s each on 16 vCPUs (AMD EPYC, Intel Xeon).", "a search for a fragment's poses with the learned potential PET-MAD (91 atoms): 457 s on 16 vCPUs (AMD EPYC).", "a search for a fragment's poses among spectators with the learned potential PET-MAD (151 atoms): 1,102 s on 16 vCPUs (Intel Xeon).", "r²SCAN+rVV10 single point on a slab in our DFT code, with a search for lower electronic states, 2 runs (147 to 151 atoms): 224 to 360 s each on 16 vCPUs (AMD EPYC).", "optB88-vdW single point on a slab in our DFT code, with a search for lower electronic states, 2 runs (147 to 151 atoms): 86 to 149 s each on 16 vCPUs (AMD EPYC, Intel Xeon).", "RPBE single point on a slab in our DFT code, with a search for lower electronic states, 2 runs (147 to 151 atoms): 41 to 70 s each on 16 vCPUs (AMD EPYC).", "rev-vdW-DF2 force constants of an adsorbate by finite differences in our DFT code (151 atoms): 600 s on 16 vCPUs (Intel Xeon)."]}